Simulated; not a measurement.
{"material": "amorphous SiO₂/largely crystalline HfO₂ with an oxide layer of 75% Al and 25% Li", "family": "dipole layers between amorphous silica and largely crystalline hafnia", "design": {"dopant": "Al", "codopant": "Li", "share": 25}, "added_cations_1e14_per_cm2": {"Al": 5.44, "Li": 1.81}, "method": "Learned potentials made this structure. NEP89 quenched the two films, and PET-MAD relaxed them, and then, with every mass set to 25 u, melted the middle of the stack at 5000 K, held it at 3200 K for 4.5 ps, cooled it to 1400 K in 9 ps and then to 100 K, and relaxed it. r²SCAN at 500 eV (PAW, Γ point, dipole correction) then relaxed it for up to 12 steps, towards 0.12 eV/Å. Atoms tagged 0 stayed where the potentials put them, and those tagged 2 moved as one body. The undoped stacks' and crystalline oxides' values were calculated beforehand in the DFT code, with the same PAW files. A threshold shift is the vacuum step of a blank, which is the same stack with a layer of HfO₂, less this stack's.", "check_against_measurements": "This method missed its check: for six elements, differences between mean shifts were 0.32 V off, where 0.25 was allowed and predicting no change gives 0.44. That supports a large change's direction, and not its size. The other quantities are unchecked. Measured with Al alone, in other stacks: +40 mV for each 10¹⁴/cm² (Suarez-Segovia et al., IEEE Electron Device Letters), and +0.12 V for 0.56 nm of its oxide (Zheng et al., IEEE Transactions on Electron Devices, 2022). No measured shift was compared for Li.", "limits": "There is no silicon channel, gate metal or fixed charge, and the layer was put at the interface by hand. The potentials have no explicit long-range electrostatics. PET-MAD's energies favour large dipoles more than r²SCAN's do, so it probably exaggerates differences between layers. The slab's free faces can set its gap. The melt's height is fixed by an assumed volume for each oxide, which the added thickness mostly repeats.", "note": "This is one small glass. Its step scatters from glass to glass by 0.6 to 1.2 V, depending on the layer, so only the mean of many is a prediction. A state's shares are as the DFT code divides it among the atoms, and another division would give other shares.", "zero_of_the_shifts": "The blank only adds HfO₂ to HfO₂, which should shift nothing, yet its vacuum step lies 0.26 ± 0.05 V from that of the stack with no layer, for an unknown cause. So the zero of these shifts is unsure by about that much, and those from the blank were mostly more negative than the measured ones.", "threshold_shift_of_all_cells_V": {"mean": -0.305, "standard_error": 0.081, "cells": 128, "mean_from_the_stack_with_no_layer": -0.041}, "r2SCAN": {"vacuum_step_hafnia_less_silica_eV": -2.189, "slab_gap_eV": 4.299, "highest_filled_state_shares": {"Si": 0.03, "O": 0.96, "Hf": 0.0, "Al": 0.0, "Li": 0.0}, "lowest_empty_state_shares": {"Si": 0.0, "O": 0.4, "Hf": 0.6, "Al": 0.0, "Li": 0.0}, "threshold_shift_V": 0.256, "largest_force_left_eV_per_angstrom": 0.545, "dopants": {"Al": {"effective_coordination_number": 4.14, "oxygen_bond_angstrom": 1.781, "share_of_its_oxygens_on_Si": 0.38, "share_of_its_oxygens_on_Hf": 0.75}, "Li": {"effective_coordination_number": 2.83, "oxygen_bond_angstrom": 1.973, "share_of_its_oxygens_on_Si": 0.67, "share_of_its_oxygens_on_Hf": 0.5}}, "Si_O_Si_bridges": 41, "oxygens_on_one_Si": 14, "O_O_bonds": 0}, "structure_from_the_learned_potentials": {"cell_angstrom": [10.5, 10.5, 28.0], "elements": "Si O O O O Si Si O O O Si O Si O O Si Si O Si Si O O O O O O O Si O O Si O O O O O O O Si O Si Si O O Si O Si O O O O Si O O O O Si O O O Si O O Si O O Si O O Si Si Si O Hf Hf O O O O O O O O Hf O Hf O O O O O Hf O Hf O Hf O O O O O Hf Hf O O Hf Hf O O O O O Hf Hf O O O O Hf Hf O O O O Hf Hf O O O O Hf Hf O O Hf Hf O Hf Hf O O O Hf O O O O Al Al Al Al O O O O O O O Li Al Al Li", "tags": "000001011011011100101010101100101100001101100101011011011110000110100100221222121111112221212121122121112212111222111122122112111222222112212211111111111111111111", "positions_angstrom": [[2.89, 8.423, 5.706], [7.888, 6.806, 6.054], [8.286, 2.009, 7.032], [9.665, 8.575, 5.558], [4.387, 8.602, 5.131], [0.824, 4.991, 14.681], [6.776, 9.222, 8.588], [4.105, 3.102, 9.858], [0.96, 4.726, 13.083], [8.072, 8.752, 7.724], [0.146, 10.397, 12.38], [10.302, 5.408, 10.63], [1.938, 3.24, 6.773], [9.242, 2.865, 10.177], [7.061, 8.418, 12.25], [8.87, 5.746, 9.916], [1.843, 8.073, 8.247], [3.144, 2.26, 6.293], [7.33, 8.337, 10.675], [1.388, 6.0, 6.248], [6.522, 2.329, 10.436], [4.971, 0.527, 5.541], [1.023, 9.259, 11.698], [1.742, 9.541, 5.349], [7.756, 4.77, 10.65], [8.966, 5.626, 8.242], [8.543, 7.281, 10.371], [6.176, 4.08, 15.332], [0.643, 9.047, 7.706], [0.4, 2.81, 6.469], [10.409, 1.76, 10.073], [2.182, 4.626, 6.01], [3.514, 8.537, 12.318], [4.665, 4.409, 15.525], [7.006, 9.18, 5.296], [5.868, 2.868, 5.985], [1.496, 6.551, 7.779], [10.315, 5.756, 5.95], [2.188, 8.228, 11.403], [6.173, 7.98, 9.551], [8.16, 8.385, 6.129], [7.856, 3.147, 10.991], [9.757, 4.94, 14.952], [10.125, 0.452, 6.078], [8.85, 5.644, 6.619], [1.453, 2.188, 10.428], [0.329, 9.528, 6.168], [2.318, 8.195, 9.778], [4.987, 1.571, 8.044], [1.954, 4.06, 15.47], [1.636, 6.826, 11.922], [9.874, 1.693, 7.05], [9.974, 0.648, 11.128], [6.291, 2.551, 14.829], [2.157, 7.042, 5.271], [1.37, 1.048, 15.856], [3.64, 8.276, 13.964], [2.283, 4.614, 10.789], [7.492, 9.874, 9.931], [5.635, 9.435, 7.461], [4.702, 1.822, 6.452], [6.578, 3.609, 8.347], [3.113, 8.473, 7.323], [1.103, 5.366, 11.593], [3.892, 6.673, 14.183], [1.97, 3.516, 8.358], [2.49, 3.321, 9.866], [10.328, 1.296, 8.535], [8.047, 4.34, 6.155], [5.525, 2.652, 9.194], [7.188, 3.207, 6.877], [5.518, 9.542, 5.847], [3.434, 2.187, 21.042], [10.434, 0.717, 22.435], [1.61, 7.552, 17.059], [6.93, 2.187, 21.046], [5.179, 4.674, 22.812], [5.185, 7.115, 22.862], [4.013, 0.911, 17.077], [5.186, 9.924, 22.808], [0.087, 8.864, 17.178], [8.113, 7.825, 14.69], [8.623, 8.853, 19.132], [3.377, 10.203, 18.712], [6.582, 1.621, 17.437], [10.396, 4.846, 18.738], [10.431, 4.715, 20.854], [10.428, 7.438, 21.049], [10.439, 9.966, 20.85], [8.848, 0.762, 18.299], [1.686, 9.921, 22.806], [5.155, 7.709, 17.505], [3.431, 4.715, 20.856], [3.391, 4.977, 18.733], [10.432, 2.189, 21.048], [6.941, 5.032, 18.799], [8.861, 1.934, 15.321], [3.432, 7.436, 21.052], [8.68, 4.674, 22.81], [7.207, 6.854, 17.342], [6.936, 7.434, 21.043], [1.788, 2.458, 17.106], [8.346, 6.159, 15.572], [2.356, 9.005, 14.669], [1.686, 1.863, 22.858], [3.435, 0.717, 22.433], [5.347, 0.289, 15.397], [8.678, 7.119, 22.869], [9.831, 6.368, 17.194], [5.087, 0.845, 19.308], [8.542, 3.564, 19.069], [3.438, 9.961, 20.851], [6.932, 5.968, 22.439], [8.68, 3.304, 21.337], [5.397, 3.582, 19.184], [5.194, 6.124, 18.861], [7.033, 0.179, 14.151], [1.646, 3.699, 19.206], [6.931, 0.719, 22.437], [8.682, 8.554, 21.334], [3.57, 3.324, 17.616], [1.68, 4.671, 22.81], [8.686, 9.927, 22.802], [5.203, 8.792, 19.196], [8.5, 2.432, 17.192], [1.681, 8.552, 21.334], [3.347, 8.728, 17.297], [1.629, 0.894, 18.556], [10.426, 3.309, 17.328], [5.18, 1.867, 22.864], [5.181, 3.306, 21.337], [5.185, 8.552, 21.335], [1.676, 7.113, 22.864], [6.933, 9.964, 20.854], [10.427, 5.967, 22.44], [6.824, 10.4, 18.704], [1.689, 8.863, 19.234], [1.683, 3.305, 21.334], [3.429, 5.966, 22.442], [8.669, 6.052, 19.36], [8.68, 1.867, 22.864], [6.933, 4.712, 20.855], [0.035, 10.085, 18.722], [3.567, 6.272, 16.987], [6.235, 9.477, 17.022], [1.083, 0.802, 13.312], [7.179, 4.194, 16.766], [7.692, 1.847, 13.994], [3.309, 5.479, 15.38], [8.746, 7.374, 18.204], [2.252, 0.301, 14.517], [1.494, 6.395, 15.322], [9.452, 9.918, 13.347], [8.0, 2.698, 12.527], [1.576, 6.115, 18.523], [3.88, 0.84, 14.329], [5.003, 8.872, 14.696], [6.878, 5.285, 14.491], [6.028, 6.89, 13.608], [4.955, 2.176, 18.08], [7.896, 9.198, 13.614], [10.294, 0.898, 14.802]]}, "structure_after_r2SCAN": {"cell_angstrom": [10.5, 10.5, 28.0], "elements": "Si O O O O Si Si O O O Si O Si O O Si Si O Si Si O O O O O O O Si O O Si O O O O O O O Si O Si Si O O Si O Si O O O O Si O O O O Si O O O Si O O Si O O Si O O Si Si Si O Hf Hf O O O O O O O O Hf O Hf O O O O O Hf O Hf O Hf O O O O O Hf Hf O O Hf Hf O O O O O Hf Hf O O O O Hf Hf O O O O Hf Hf O O O O Hf Hf O O Hf Hf O Hf Hf O O O Hf O O O O Al Al Al Al O O O O O O O Li Al Al Li", "tags": "000001011011011100101010101100101100001101100101011011011110000110100100221222121111112221212121122121112212111222111122122112111222222112212211111111111111111111", "positions_angstrom": [[2.89, 8.423, 5.706], [7.888, 6.806, 6.054], [8.286, 2.009, 7.032], [9.665, 8.575, 5.558], [4.387, 8.602, 5.131], [0.377, 5.211, 14.458], [6.776, 9.222, 8.588], [4.165, 3.041, 9.876], [0.654, 4.92, 12.9], [8.072, 8.752, 7.724], [-0.157, 10.0, 12.254], [10.41, 5.571, 10.443], [1.938, 3.24, 6.773], [9.493, 2.606, 10.531], [6.638, 8.281, 12.175], [8.899, 5.739, 9.884], [1.843, 8.073, 8.247], [3.144, 2.26, 6.293], [7.151, 8.23, 10.649], [1.388, 6.0, 6.248], [6.665, 2.215, 10.346], [4.971, 0.527, 5.541], [0.559, 8.572, 12.008], [1.742, 9.541, 5.349], [7.941, 4.602, 10.569], [8.966, 5.626, 8.242], [8.389, 7.18, 10.461], [5.741, 4.201, 15.057], [0.643, 9.047, 7.706], [0.4, 2.81, 6.469], [10.559, 1.472, 10.09], [2.182, 4.626, 6.01], [3.175, 8.81, 12.391], [4.216, 4.467, 15.29], [7.006, 9.18, 5.296], [5.868, 2.868, 5.985], [1.496, 6.551, 7.779], [10.315, 5.756, 5.95], [2.016, 8.159, 11.408], [6.118, 7.905, 9.428], [8.16, 8.385, 6.129], [7.979, 3.013, 10.989], [9.308, 5.093, 14.68], [10.125, 0.452, 6.078], [8.85, 5.644, 6.619], [1.645, 1.809, 10.288], [0.329, 9.528, 6.168], [2.141, 8.412, 9.802], [4.987, 1.571, 8.044], [1.506, 4.303, 15.285], [2.125, 6.568, 11.578], [9.874, 1.693, 7.05], [10.169, 0.109, 10.791], [5.881, 2.639, 14.617], [2.157, 7.042, 5.271], [0.984, 1.343, 15.57], [3.288, 8.398, 13.997], [2.144, 4.208, 10.877], [7.398, 9.793, 10.0], [5.635, 9.435, 7.461], [4.702, 1.822, 6.452], [6.578, 3.609, 8.347], [3.113, 8.473, 7.323], [1.146, 5.313, 11.425], [3.533, 6.781, 13.988], [1.97, 3.516, 8.358], [2.529, 3.093, 9.823], [10.328, 1.296, 8.535], [8.047, 4.34, 6.155], [5.584, 2.607, 9.19], [7.188, 3.207, 6.877], [5.518, 9.542, 5.847], [2.928, 2.573, 20.802], [9.928, 1.102, 22.195], [1.167, 7.888, 16.639], [6.424, 2.572, 20.806], [4.673, 5.06, 22.571], [4.679, 7.501, 22.622], [3.566, 1.207, 16.844], [4.68, 10.309, 22.568], [-0.32, 9.19, 16.893], [7.75, 7.984, 14.63], [8.158, 9.157, 18.86], [2.89, 10.529, 18.51], [6.092, 1.958, 17.245], [9.903, 5.211, 18.49], [9.925, 5.1, 20.614], [9.922, 7.824, 20.809], [9.933, 10.351, 20.61], [8.358, 1.107, 18.201], [1.18, 10.306, 22.565], [4.695, 8.064, 17.209], [2.925, 5.101, 20.616], [2.876, 5.339, 18.483], [9.926, 2.575, 20.808], [6.432, 5.384, 18.559], [8.444, 1.968, 15.253], [2.926, 7.821, 20.812], [8.174, 5.06, 22.57], [6.681, 7.09, 17.089], [6.43, 7.819, 20.803], [1.291, 2.75, 16.874], [7.86, 6.255, 15.351], [1.959, 9.033, 14.764], [1.18, 2.248, 22.618], [2.929, 1.102, 22.193], [4.965, 0.532, 15.296], [8.172, 7.504, 22.629], [9.294, 6.631, 16.92], [4.571, 1.218, 19.106], [8.047, 3.921, 18.837], [2.932, 10.346, 20.611], [6.426, 6.354, 22.198], [8.174, 3.69, 21.097], [4.906, 3.94, 18.938], [4.675, 6.486, 18.619], [6.589, 0.227, 13.992], [1.138, 4.079, 18.988], [6.425, 1.104, 22.197], [8.176, 8.94, 21.094], [3.046, 3.622, 17.431], [1.174, 5.056, 22.57], [8.18, 10.313, 22.562], [4.738, 9.171, 18.952], [8.055, 2.699, 17.04], [1.175, 8.937, 21.094], [2.861, 8.999, 17.189], [1.124, 1.22, 18.29], [9.943, 3.624, 17.107], [4.674, 2.253, 22.624], [4.675, 3.692, 21.096], [4.679, 8.938, 21.095], [1.17, 7.498, 22.624], [6.427, 10.35, 20.613], [9.921, 6.352, 22.2], [6.336, 10.764, 18.526], [1.181, 9.248, 19.051], [1.177, 3.69, 21.094], [2.923, 6.352, 22.201], [8.166, 6.406, 19.113], [8.174, 2.252, 22.624], [6.427, 5.097, 20.615], [-0.444, 10.379, 18.466], [3.127, 6.534, 16.678], [5.864, 9.802, 16.848], [0.731, 0.514, 13.125], [6.74, 4.443, 16.468], [7.319, 1.856, 13.907], [2.91, 5.608, 15.168], [8.211, 7.681, 17.908], [1.858, 0.342, 14.417], [1.002, 6.62, 15.025], [8.948, 9.908, 13.018], [7.878, 2.715, 12.552], [1.098, 6.461, 18.175], [3.497, 0.759, 14.115], [4.559, 8.913, 14.925], [6.4, 5.383, 14.158], [5.413, 6.681, 13.117], [4.456, 2.516, 17.867], [7.423, 9.231, 13.469], [9.932, 1.131, 14.503]]}, "run_times": ["melt and quench of 2 cells with the learned potential PET-MAD, 64 runs (162 atoms): 2,732 to 5,122 s each on 4 vCPUs (AMD EPYC, Intel Xeon).", "r²SCAN relaxation, 128 runs (162 atoms): 128 to 1,038 s each on 16 vCPUs (AMD EPYC, Intel Xeon).", "HSE06 single point, 4 runs (162 atoms): 562 to 957 s each on 16 vCPUs (AMD EPYC, Intel Xeon)."]}